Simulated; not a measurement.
{"formula": "Pd5Sb2Se2", "space_group": "C2/m", "property": "optical response and colour of a metal", "method": {"name": "r²SCAN", "program": "dft", "known_error": "In our tests on 21 metals, its reflectance near 633 nm missed the measured one by 4 percentage points in the median, but by 19 to 28 in copper, TiN and AuAl₂, and in an earlier test by 38 in VN."}, "notes": ["The spectrum is that of independent particles, without local fields or spin–orbit coupling. The free electrons' damping isn't calculated, but taken as 0.1 eV. The transitions between bands are smeared by 0.1 eV, and their lifetimes, which would smooth peaks and dips, are left out.", "A reflectance is a flat surface's at normal incidence, and the colour is that of its mirror reflection in daylight. They and ε are means over polarisations. The film is free-standing and has that mean ε, and the sunlight is AM1.5G. The sphere is far smaller than the wavelength, and a value for a range is a mean over photon energy.", "The lowest plasmon is taken as the first energy at which ε₁ rises through zero with an ε₂ under 2, or under 5 if that zero is sharp. The strongest peak of energy loss can lie far higher. Over 8 eV ε₁ often grazes zero, so the plasmon can be many eV wide, and another zero could have counted. Its energy hasn't been tested against measurement."], "structure": {"cell": {"a": 12.934, "b": 4.004, "c": 8.406, "beta": 124.11}, "sites": [["Pd", "2a", 0, 0, 0], ["Pd", "4i", 0.0963, 0, 0.766], ["Pd", "4i", 0.4059, 0, 0.7086], ["Sb", "4i", 0.3483, 0, 0.976], ["Se", "4i", 0.1392, 0, 0.5064]], "relaxed_in": "r²SCAN", "starting_structure": "a calculated one from the Alexandria database"}, "values": {"unscreened_plasma_energy_of_free_electrons_eV": 3.47, "least_unscreened_plasma_energy_over_polarisations_eV": 2.84, "polarisation_of_plasmon_and_onset": "in the direction in which the crystal conducts best", "lowest_plasmon_eV": 13.79, "interband_onset_eV": null, "reflectance_percent": {"450 nm": 56, "550 nm": 62, "633 nm": 64, "650 nm": 65}, "permittivity_at_633_nm": {"ε1": -9.8, "ε2": 18}, "interband_ε2": {"0.5 eV": 72, "0.75 eV": 71, "1 eV": 48, "1.25 eV": 39, "1.5 eV": 31, "2 eV": 17, "3 eV": 8.2, "5 eV": 5.4}, "plasmonic_quality_−ε1/ε2_at_633_nm": 0.55, "colour_CIELAB": {"L*": 83, "a*": 0, "b*": 5, "C*": 5}, "sunlight_absorbed_by_an_opaque_piece_percent": 36, "daylight_through_a_10_nm_film_percent": 28, "width_of_hyperbolic_range_eV": 0.0, "absorption_of_a_small_sphere_in_water_um2_per_um3": {"400 to 700 nm": 21, "700 to 1350 nm": 4.2}, "mean_interband_ε2_from_800_to_2500_nm": 52}, "ground_state": {"method": "r²SCAN", "program": "dft", "energy_above_hull_meV_per_atom": 120, "magnetic_order": "none"}, "notes_on_the_results": {"notes": ["The free electrons' plasma energy is 3.47 eV (3.8 along b, 3.7 at 57° from c and 2.8 at 23° from a). The plasmon is given for light polarised in the direction in which the crystal conducts best. That polarisation's ε₁ first rises through zero at 0.58 eV, but with an ε₂ of 40 that is too damped to count as a plasmon. The lowest zero that is sharp, or has little loss, is the plasmon at 13.79 eV.", "Up to 8 eV, the mean ε₂ of the transitions between bands has a local peak of 74 at 0.6 eV. For light polarised in the direction in which the crystal conducts best, the ε₂ of the transitions between bands is already over 1 at 0.3 eV, the lowest energy that is looked at, so no onset is given. A clear window, in which it stays under 1 just above the plasmon, is looked for only where the plasmon lies under 5 eV.", "At 633 nm, by axis, ε is −17 + 17i nearly perpendicular to the bc plane, −7.5 + 20i at 6° from c and −5.1 + 17i along b. Depending on the polarisation, the reflectance runs from 58 to 73%, a contrast of 16 points by the unrounded values.", "The absorption of a small sphere of it in water has no strong, clear peak between 0.5 and 5 eV, but rises to 63 μm² per μm³ by 5 eV. The sphere's plasmon needs ε₁ near −3.5 and a small ε₂.", "From 3.83 eV to 6.66 eV, ε₁ is negative for one polarisation and positive for another, and that is the widest of several such stretches. But to count as hyperbolic it has to be larger in size than ε₂ in both, and no such range is 0.05 eV wide. Within that stretch it comes nearest at 5.20 eV, where ε is −1.4 + 5.3i at 19° from a and 1.8 + 5.1i along b."]}, "run_times": {"this_property": ["r²SCAN single point with independent-particle optics (9 atoms, 375 k-points, 155 bands, k·p interpolation between the k-points): 82 s on 16 vCPUs (Intel Xeon)."]}}